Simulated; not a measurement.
{"title": "On bare β-Ga₂O₃(010), one Ga atom takes 1 Me₂amd", "sort": "removal by an acid", "process": "A model of a step in thermal atomic layer etching. Materials and reagents are varied systematically, so this pair needn't be a known or workable etch.", "surface": "bare β-Ga₂O₃(010). The reacting atom is one of the top Ga atoms, chosen for its low coordination. It starts with 3 O as neighbours.", "notation": "Each energy is that of its equation's right side less the left, so it's negative where energy is released. What isn't in square brackets is a gas. Me₂amd is N,N'-dimethylacetamidinate.", "series": [{"series": "On oxides, a metal atom takes 1 Me₂amd", "what_changes": "the surface", "here": "bare β-Ga₂O₃(010)"}, {"series": "On bare β-Ga₂O₃(010), one Ga atom takes 1 of an anionic ligand", "what_changes": "the ligand", "here": "Me₂amd"}, {"series": "On bare β-Ga₂O₃(010), one Ga atom takes one Me₂amd after another", "what_changes": "their number", "here": 1}], "method": {"slab": "The slab was cut from the bulk crystal, with 6 planes, of which the lowest 2 are held. Its back is bare and relaxed. For this record DFT relaxed all but the 40 held atoms of the slab's 120 (Ga₄₈O₇₂), in a periodic cell of 11.59 by 12.21 Å at 104° (1.37 nm²) that is 27.5 Å high.", "dft": "Plane-wave PAW DFT in our DFT code, with a cutoff of 570 eV (around which the plane waves fade out), the Γ point alone, Gaussian smearing of 0.02 eV and a dipole correction. Each gas is one molecule in a box, at the same cutoff. Structures were converged on r²SCAN+rVV10's own forces, to 0.03 eV/Å unless a doubt says otherwise, by our optimiser, in which a learned potential only chooses the next point. Each energy is then a single point with a search for lower electronic states, magnetic ones included. The values in HSE06-D3(BJ), rev-vdW-DF2, RPBE and ωB97M-V are such single points on r²SCAN+rVV10's structures, and not those methods' own minima or saddles. RPBE has no dispersion term, so can put a state that dispersion binds, as it does a large adsorbed molecule, far too high.", "search": "Each changed surface was searched with the potential PET-MAD-S 1.6, learned from r²SCAN without spin, with D3(BJ) added, in 816 relaxations from random starts, short hot dynamics, ligands placed anew, hops of anions and hops of protons. Only forms in which every ligand is whole and bonded to the reacting atom, and no other metal atom has moved by over 1.6 Å, were counted. Those counts include a deeper search, from new starts and with more moves of anions, for the surface with 1 Me₂amd on its Ga atom and 1 H on its O atoms. More starts were then made from these states' forms and their relatives' (with other ligands, or more or fewer, on this slab or a like one), and most were first relaxed and ranked with a second learned potential. Such a start led DFT to the given form of [the surface with 1 Me₂amd on its Ga atom and 1 H on its O atoms]. This record's counts and times leave out that ranking, and the starts that weren't kept. Molecules' shapes and spins were searched with the learned potential OrbMol-v2. DFT relaxed the lowest one or few of each, and its own lowest is given. A lower form may exist."}, "known_errors": ["This sort missed our check against whether acetylacetone etches oxide powders continuously, a little or not at all, which tests only an order. Over 9 cases, the energy of an atom's whole removal from one flat face in r²SCAN+rVV10 put 7 of 20 like pairs (35%) in the measured order, where the mark was 75% and chance gives 50%. So these energies alone don't tell which oxides an acid etches. No other acid was tested. Split afterwards, 4 of 6 pairs of one valence were right, but only 3 of the other 14. The likely reason is that these energies lack the entropy of the gas that is used up, and so favour a metal that takes more ligands.", "A search with twice the effort and another seed led DFT to a form of one of the changed surfaces over 0.1 eV lower in 11 of 46 repeated cases (by up to 1.33 eV). Those repeats were made without any deeper search. On halides, slabs with 1.5 to 2.1 times the atoms changed 12 cases' energies by 0.076 eV on average (2.1% of their mean size), and by at most 0.22. VASP, on the same structures and where it found the same total moments, changed 26 cases' energies by 0.035 eV on average (1.3% of their mean size), and by at most 0.18. A finer k-mesh changed 24 cases' energies by 0.007 eV on average (0.2% of their mean size), and by at most 0.08.", "With two or more ligands on the atom, one search alone can miss a far lower form. ", "Molecules and crystals passed our check of the changes between like cases, against measured or tabulated enthalpies, which include the vibrations that these energies lack. r²SCAN+rVV10's mean errors, with their shares of the enthalpies' mean size, were 0.17 eV (5%) for 19 sublimations of halides, 0.10 eV (9%) for 13 gaseous dimers and adducts, 0.31 eV (33%) for 9 gas reactions that each exchange two to four F for Cl (half of it from InF₃ alone) and 0.33 eV (35%) for 4 reactions that form gaseous acetylacetonates. In the first two groups its values mostly lie above the enthalpies. On r²SCAN+rVV10's structures the four shares were 4, 8, 50 and 52% in HSE06-D3(BJ); 11, 10, 39 and 46% in rev-vdW-DF2; 43, 42, 41 and 53% in RPBE; 4, 5, 35 and 24% in ωB97M-V.", "Energies are electronic ones, extrapolated to no smearing, with no zero-point, thermal or entropy terms and no spin–orbit coupling. They hold for this slab and coverage, and the slab's size wasn't varied for this case.", "These are differences between minima. No barrier was calculated, nor any decomposition of the ligands, and each gas is the one written molecule, though some would condense or form larger ones."], "values": [{"quantity": "energy to take up the last ligand from its acid", "definition": "[the starting surface] + H(Me₂amd) → [the surface with 1 Me₂amd on its Ga atom and 1 H on its O atoms]", "eV": {"r²SCAN+rVV10": -4.06, "HSE06-D3(BJ)": -4.14, "rev-vdW-DF2": -3.66, "RPBE": -2.7, "ωB97M-V": -4.04}, "agreement": "The 4 methods with dispersion agree on the sign, and span 0.48 eV, or 12% of r²SCAN+rVV10's value. RPBE, without dispersion, has the same sign as r²SCAN+rVV10."}], "notes": ["With 1 Me₂amd, 1 of the surface's own O has changed site. That state's energy includes this, on which the methods can differ much."], "states": {"about": "All of these are r²SCAN+rVV10's, unless a key names another method. An atom's number is its place in the cell, and a bonded neighbour is any atom within about 1.3 times the sum of the covalent radii. A slab's gap and edges are those of the whole thin slab at its k-points, surface states and underside included, so they aren't the material's own. The dipole is the whole cell's, and is positive where its positive end is on top. Numbers differ from state to state. Positions are those of the reacting atom, its ligands and their bonded neighbours, or of the atoms around a vacancy, with the vacuum along +z.", "each": [{"state": "the starting surface", "formula": "Ga₄₈O₇₂", "bonded_neighbours_Å": {"Ga104": "O111 1.73, O116 1.79, O98 1.83"}, "bonds_that_tie_it_to_the_surface_Å": {"Ga104": [1.73, 1.79, 1.83]}, "bader_charges_e": {"Ga104": 1.85}, "gap_eV": {"r²SCAN+rVV10": 1.92, "HSE06-D3(BJ)": 3.11}, "band_edges_from_the_vacuum_eV": {"r²SCAN+rVV10": {"highest_filled": -6.41, "lowest_empty": -4.48}, "HSE06-D3(BJ)": {"highest_filled": -7.19, "lowest_empty": -4.08}}, "dipole_e_Å": 0.0, "positions_Å": "O98 4.44 11.78 12.22; Ga104 4.29 10.41 13.43; O111 2.68 9.92 13.80; O116 5.84 9.57 13.76"}, {"state": "the surface with 1 Me₂amd on its Ga atom and 1 H on its O atoms", "formula": "Ga₄₈C₄H₁₀N₂O₇₂", "other_starts_relaxed_by_dft_lie_higher_by_eV": [0.2, 0.32, 0.32, 0.39, 0.43], "bonded_neighbours_Å": {"Ga104": "O111 1.79, O98 1.88, O116 1.89, N126 1.91", "H121": "O117 1.04"}, "bonds_that_tie_it_to_the_surface_Å": {"Ga104": [1.79, 1.88, 1.89]}, "ligands'_bonds_to_metal_atoms_Å": ["Me₂amd: N122–Ga102 1.93, N126–Ga104 1.91"], "rise_from_its_starting_place_Å": 0.42, "bader_charges_e": {"Ga104": 1.9, "N122": -1.32, "N126": -1.32, "sum over the ligands": -0.45}, "gap_eV": {"r²SCAN+rVV10": 1.99, "HSE06-D3(BJ)": 3.17}, "band_edges_from_the_vacuum_eV": {"r²SCAN+rVV10": {"highest_filled": -5.56, "lowest_empty": -3.57}, "HSE06-D3(BJ)": {"highest_filled": -6.37, "lowest_empty": -3.2}}, "dipole_e_Å": 0.65, "positions_Å": "O98 4.46 11.83 12.28; Ga102 7.16 13.04 13.75; Ga104 4.58 10.80 13.85; O111 3.05 9.86 13.83; O116 6.06 9.63 13.67; O117 0.18 6.03 13.72; H121 1.19 5.94 13.94; N122 7.14 12.01 15.38; C123 8.47 11.87 15.98; C124 6.06 11.76 16.12; C125 6.22 11.65 17.61; N126 4.87 11.60 15.56; C127 3.65 11.66 16.37; H128 9.19 12.35 15.32; H129 8.56 12.37 16.94; H130 8.74 10.81 16.11; H131 6.63 12.58 18.02; H132 6.93 10.86 17.84; H133 5.29 11.43 18.11; H134 3.56 12.63 16.88; H135 2.78 11.53 15.73; H136 3.61 10.86 17.11"}, {"state": "H(Me₂amd)", "formula": "C₄H₁₀N₂", "other_starts_relaxed_by_dft_lie_higher_by_eV": [0.05], "bonded_neighbours_Å": {"H1": "N2 1.00"}, "bader_charges_e": {"H1": 0.39, "N6": -1.24}}]}, "run_times": ["r²SCAN+rVV10 relaxation in our DFT code, with the learned potential PET-MAD choosing the steps, 7 runs (120 to 136 atoms): 58 to 156 s each on 16 vCPUs (AMD EPYC, AMD EPYC 9755, Intel Xeon).", "r²SCAN+rVV10 single point in our DFT code, with a search for lower electronic states, 7 runs (120 to 136 atoms): 66 to 246 s each on 16 vCPUs (AMD EPYC, AMD EPYC 9755, Intel Xeon).", "search for low forms with the learned potential PET-MAD and D3(BJ), 4 runs (122 to 136 atoms): 2,149 to 6,232 s each on 16 vCPUs (AMD EPYC).", "search for low forms with the learned potential PET-MAD and D3(BJ) (120 atoms): 2,287 s on 32 vCPUs (AMD EPYC).", "rev-vdW-DF2 single point in our DFT code, with a search for lower electronic states, 2 runs (120 to 136 atoms): 42 to 115 s each on 16 vCPUs (AMD EPYC, AMD EPYC 9755).", "RPBE single point in our DFT code, with a search for lower electronic states, 2 runs (120 to 136 atoms): 30 to 84 s each on 16 vCPUs (AMD EPYC, AMD EPYC 9755).", "HSE06-D3(BJ) single point in our DFT code, with a search for lower electronic states (120 atoms): 12 s on one H200.", "ωB97M-V single point in our DFT code, with a search for lower electronic states (120 atoms): 27 s on one H200.", "HSE06-D3(BJ) single point in our DFT code, with a search for lower electronic states (136 atoms): 19 s on one H100.", "ωB97M-V single point in our DFT code, with a search for lower electronic states (136 atoms): 36 s on one H100.", "search for a molecule's low forms with the learned potential OrbMol-v2 (16 atoms): 80 s on 8 vCPUs (AMD EPYC).", "r²SCAN+rVV10 relaxation of a molecule in our DFT code, with the learned potential OrbMol-v2 choosing the steps, 2 runs (16 atoms): 28 to 30 s each on 16 vCPUs (AMD EPYC).", "r²SCAN+rVV10 single point of a molecule in our DFT code, with a search for lower electronic states, 2 runs (16 atoms): 45 to 47 s each on 8 vCPUs (AMD EPYC).", "rev-vdW-DF2 single point of a molecule in our DFT code, with a search for lower electronic states (16 atoms): 47 s on 8 vCPUs (AMD EPYC).", "RPBE single point of a molecule in our DFT code, with a search for lower electronic states (16 atoms): 29 s on 8 vCPUs (AMD EPYC).", "HSE06-D3(BJ) single point of a molecule in our DFT code, with a search for lower electronic states (16 atoms): 27 s on 16 vCPUs (AMD EPYC).", "ωB97M-V single point of a molecule in our DFT code, with a search for lower electronic states (16 atoms): 129 s on 16 vCPUs (AMD EPYC)."]}